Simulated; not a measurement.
{"formula": "HgSe", "space_group": "P3_221", "property": "thermal expansion", "method": {"name": "the quasi-harmonic approximation to first order (Grüneisen's relation), by finite displacements in r²SCAN+rVV10", "program": "The DFT code for the forces and stresses, with our own scripts for the phonons and their sums", "known_error": "In our test of r²SCAN on 31 insulators without moments, mostly simple and all bonded in three dimensions, the mean coefficient near 300 K was typically 9% from the measured one, and nine in ten were within 20%, while urea, our one molecular crystal, was 13 and 17 × 10⁻⁶/K off along its axes (COD 1008785 and COD 1008786)."}, "notes": ["The phonons are frozen waves at 5 special wavevectors, in supercells of up to 24 atoms, with the crystal pulled and pushed by up to 0.8%.", "The modes and the stiffness are kept as at 0 K, so above 300 K a real crystal's coefficient usually rises further than these do.", "The listed modes are at the volume of 0 K, and their Grüneisen parameters are for pressure from all sides. A single mode's is less sure than a group's, above all at a low frequency.", "Left out are defects, melting and other changes of phase, and any anharmonicity beyond the modes' shift with strain.", "A mean coefficient is over the directions, and at one temperature unless a range is named. The bulk moduli are Reuss's bound. Those at 0 and 300 K are the static lattice's at those temperatures' volumes, so they have only the softening that comes from swelling. The modes are grouped by frequency, and their Grüneisen parameters are weighted by heat capacity. Those, the thermal pressures and any compliances are at the volume of 0 K with zero-point motion, and the mean coefficient is the thermal pressure over three times the modulus there.", "Wavevectors q are in the reciprocal axes of the conventional cell.", "The values leave out spin–orbit coupling.", "The remaining notes are on the crystal's structure and ground state.", "Without spin–orbit coupling, a narrow gap in r²SCAN+rVV10 of a compound of Sb, Te, Hg or Tl can be too wide as well as too narrow."], "caution": "Some of these results are doubtful; see the notes after them.", "structure": {"cell": {"a": 4.299, "c": 9.793}, "sites": [["Hg", "3a", 0.3041, 0, "2/3"], ["Se", "3b", 0.4857, 0, "1/6"]], "relaxed_in": "r²SCAN+rVV10", "starting_structure": "a calculated one from the Materials Project"}, "values": {"mean_linear_expansion_at_300_K_1e-6_per_K": 18.7, "expansion_by_axis_at_300_K_1e-6_per_K": {"a": 17.6, "b": 17.6, "c": 21}, "thermal_pressure_by_axis_at_300_K_MPa_per_K": {"a": 1.3, "b": 1.3, "c": 1.8}, "compliances_at_0_K_per_TPa": {"S11 + S12": 26.3, "S13": -9.66, "S33": 26.5}, "mean_linear_expansion_by_temperature_1e-6_per_K": {"100 K": 18.3, "200 K": 18.7, "300 K": 18.7, "400 K": 18.7, "500 K": 18.7, "700 K": 18.7, "1000 K": null, "1300 K": null}, "mean_linear_expansion_from_300_to_1000_K_1e-6_per_K": null, "fully_quasi_harmonic_expansion_at_300_K_1e-6_per_K": null, "mean_gruneisen_parameter_at_300_K": 0.9, "mean_frequency_by_third_of_the_modes_cm-1": {"lowest": 35, "middle": 78, "highest": 196}, "gruneisen_parameter_by_third_of_the_modes": {"lowest": 1.3, "middle": 1.7, "highest": -0.4}, "part_of_mean_expansion_by_third_of_the_modes_1e-6_per_K": {"lowest": 9.4, "middle": 12.0, "highest": -2.8}, "thermal_pressure_at_300_K_MPa_per_K": 1.4, "zero_point_swelling_percent_of_volume": 0.17, "volume_at_300_K_Å3_per_atom": 26.56, "density_at_300_K_g_per_cm3": 8.74, "static_bulk_modulus_GPa": 25, "bulk_modulus_at_0_K_GPa": 25, "bulk_modulus_at_300_K_GPa": 21, "heat_capacity_at_constant_pressure_at_300_K_J_per_K_mol_atoms": 24.6, "specific_heat_at_300_K_J_per_g_K": 0.176, "calculated_wavevectors": [{"at": "q = (0, 0, 1/4)", "percent_of_zone": 6.2, "modes_as_cm-1_and_gruneisen_parameter": [[11, 1.5], [13, 1.8], [19, 2.9], [31, 0.4], [35, 0.8], [41, 0.7], [42, -0.2], [62, 0.3], [63, 1.7], [80, 0.6], [85, 3.0], [96, 3.0], [150, -1.1], [160, -0.7], [181, -0.27], [208, -0.54], [222, -0.48], [230, -0.46]]}, {"at": "q = (1/4, 0, 1/4)", "percent_of_zone": 18.8, "modes_as_cm-1_and_gruneisen_parameter": [[21, 1.8], [24, 1.8], [31, 0.7], [36, 1.5], [37, 1.2], [40, 1.3], [54, 1.7], [61, 1.1], [67, 0.4], [85, 2.4], [91, 2.6], [103, 2.4], [159, -0.8], [170, -0.41], [179, -0.36], [211, -0.55], [221, -0.41], [228, -0.3]]}, {"at": "q = (0, 1/4, 1/4)", "percent_of_zone": 18.8, "modes_as_cm-1_and_gruneisen_parameter": [[28, 0.6], [30, 1.1], [32, 1.5], [32, 1.8], [37, 1.7], [42, 1.9], [51, 1.2], [62, 0.8], [70, 0.8], [82, 1.7], [91, 2.5], [102, 2.5], [158, -0.8], [170, -0.41], [181, -0.24], [211, -0.54], [224, -0.38], [227, -0.33]]}, {"at": "q = (1/2, 0, 1/4)", "percent_of_zone": 18.8, "modes_as_cm-1_and_gruneisen_parameter": [[31, 0.1], [35, 1.2], [36, 1.9], [39, 1.5], [43, 1.9], [44, 0.2], [48, 1.1], [63, 1.3], [68, 1.1], [90, 2.3], [98, 2.4], [110, 2.5], [162, -0.7], [178, -0.23], [179, -0.28], [212, -0.53], [222, -0.33], [231, -0.22]]}, {"at": "q = (1/4, 1/4, 1/4)", "percent_of_zone": 37.5, "modes_as_cm-1_and_gruneisen_parameter": [[31, 1.1], [34, 1.0], [36, 1.7], [40, 2.0], [42, 1.6], [45, 0.9], [53, 1.5], [61, 1.3], [65, 0.5], [95, 2.2], [101, 2.6], [108, 2.5], [168, -0.5], [174, -0.39], [180, -0.27], [213, -0.51], [222, -0.33], [231, -0.21]]}]}, "measured": ["Measured on HgSe (F-43m): Grüneisen parameter 0.17 (high-temperature value, thermal expansion).", "Measured on HgSe (zincblende, F-43m): bulk modulus 50 GPa.", "Measured on HgSe (F-43m): density 8.25 g/cm³ (300 K).", "Measured on HgSe (tiemannite, F-43m): density 8.26 g/cm³ (given as specific gravity of mineral).", "Measured on HgSe (sphalerite, F-43m): density 8.25 g/cm³.", "Measured on HgSe (F-43m): heat capacity 50.4 J/(mol K) (300 K).", "Measured on HgSe (F-43m): heat capacity 49.8 J/(mol K) (300 K).", "Measured on HgSe (sphalerite, F-43m): linear thermal expansion coefficient 5.46 10⁻⁶/K (300 K).", "Measured on HgSe (F-43m): volume 28.15 Å³/atom (diffraction).", "Measured on HgSe (F-43m): volume 27.98 Å³/atom (diffraction).", "Measured on HgSe (F-43m): volume 28.07 Å³/atom (diffraction)."], "ground_state": {"method": "r²SCAN+rVV10", "program": "dft", "energy_above_hull_meV_per_atom": 0, "magnetic_order": "none"}, "notes_on_the_results": {"notes": ["As a check, a set that samples the zone more coarsely (4 special wavevectors, in supercells of up to 24 atoms) gives a mean coefficient of 18.5 × 10⁻⁶/K and a mean Grüneisen parameter of 0.89, both at 300 K. Along an axis the two sets' coefficients differ by up to 0.6 × 10⁻⁶/K. Both sets were chosen by the learned potentials PET-OMAD and PET-MAD, which give 23.9 and 27.1 × 10⁻⁶/K for the mean coefficient at 300 K, on structures that the potentials relaxed and DFT didn't. Both may miss the long waves that move whole chains or molecules.", "By 1000 K its length along an axis has changed by over 1.7%, beyond which this first-order theory isn't trusted. At face value, and if the crystal stays solid, its mean coefficients in 10⁻⁶/K are 18.7 at 1000 K, 18.7 at 1300 K and an average of 18.7 from 300 to 1000 K, none of which is counted as a result.", "The full quasi-harmonic approximation, which lets the crystal soften as it swells, gives 24.0 × 10⁻⁶/K, which differs by over 15%, and so isn't counted as a result. In our test on alkali halides it was 30 to 60% above measurement in PBEsol, and 10 to 25% in r²SCAN, while the first-order value was within 10% in both. Here the full approximation takes each frequency as a straight line in the strain. In our test on seven cubic crystals, a fifth to a third of its rise over the first-order value came from that simplification.", "In the coarser set of wavevectors, the Grüneisen parameters of the groups of modes differ by up to 0.06, and their mean frequencies by up to 1%.", "Modes with a negative Grüneisen parameter cancel 13% of what the rest adds to the mean coefficient. In the coarser set that share is 13%.", "In DFT the crystal has no imaginary mode at the wavevectors that were calculated for these numbers, near the volume that zero-point motion gives it. It is stable throughout the zone in the learned potentials PET-OMAD, PET-MAD and PET-OMat, on structures that the potentials relaxed and DFT didn't.", "A separate calculation of its harmonic spectrum, by frozen waves, found no imaginary mode at its own wavevectors."]}, "run_times": {"this_property": ["The learned potential PET-OMAD, relaxation, and quasi-harmonic phonons in supercells (6-atom unit cell): 61 s on 4 vCPUs (AMD EPYC).", "The learned potential PET-MAD, relaxation, and quasi-harmonic phonons in supercells (6-atom unit cell): 82 s on 4 vCPUs (AMD EPYC).", "The learned potential PET-OMat, relaxation, and quasi-harmonic phonons in supercells (6-atom unit cell): 61 s on 4 vCPUs (AMD EPYC).", "r²SCAN+rVV10 single point, 14 runs (6 atoms, 196 k-points): from 15 s to 26 s (both of those: 530 eV cutoff) on 4 vCPUs (Intel Xeon), summing to 4.4 min.", "r²SCAN+rVV10 single point, 316 runs: from 10 s (12 atoms, 84 k-points) to 1.7 min (24 atoms, 48 k-points) on 16 vCPUs, summing to 4.3 h.", "Together these used 69 vCPU-hours."]}}